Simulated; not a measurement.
{"material": "Ge/Zn₀.₆₈₇₅Mg₀.₃₁₂₅Se on GaAs(110)", "family": "junctions between semiconductors of different families", "design": {"substrate": "GaAs", "face": "110", "first": "Ge", "second": "Zn0.6875Mg0.3125Se"}, "junction": "Ge/Zn₀.₆₈₇₅Mg₀.₃₁₂₅Se on GaAs(110)", "substrate": "GaAs", "face": "110", "method": "VASP. Each layer is strained to the substrate's lattice and relaxed in r²SCAN+rVV10. Its band edges are HSE06's, plus the shift that spin–orbit coupling gives the valence edge in r²SCAN. A superlattice of the two, relaxed in r²SCAN, lines them up. An alloy's conduction edge is the centre of its lowest unfolded valley. Its valence edge comes from the centre of its cell's three top levels, split again by the standard three-band formula, with its parents' calculated splitting under this strain and the cell's own strength of spin–orbit coupling.", "check_against_measurements": {"summary": "Against 14 measured junctions between families, the barrier for holes missed by 0.38 eV on average and by up to 0.75. Ten have germanium or its tin alloy as one side, six of them from one laboratory, and all ten steps came out too large in size. Only two join a III–V to a II–VI, and both came out about 0.2 eV too small. The other two, with silicon and copper chloride, came out 0.6 eV too small, and silicon-rich layers were left out of these rules after that was seen. Ten were measured on (001), where the offset depends on the interface's make-up, and all were calculated on (110). Barriers for electrons missed by 0.34 on average, their changes were no better than predicting none, and the gaps weren't scored.", "properties": {"barrier for holes": {"bar": "missed, with values 0.38 eV off on average against a bar of 0.34, though its error in a change is 0.17 where predicting no change has 0.49", "least_change_taken_as_resolved": "0.65 eV"}}, "failed": {"barrier for electrons": "an error in a change of 0.34 eV, against a bar of 0.17 and 0.33 for predicting no change"}}, "limits": "The atoms are at rest and the interfaces abrupt. Each layer is taken as coherent and uniform, whether or not it could be grown so. This method's gaps are mostly too small, by up to about 0.3 eV in cubic III–V compounds, 0.5 in cubic II–VI ones and 0.9 in ZnO, so it can close a narrow gap that is really open. Real interfaces between families mix and dope each other, which is left out. Against the centre of the top levels in cells of 256 atoms, in r²SCAN without spin–orbit coupling, an alloy's valence edge was mostly within 0.04 eV, but up to 0.12 too low in alloys of very unlike anions, whose highest, partly localised level lay up to 0.18 above it. The small cell also mixes the valleys, so the conduction edge can lie 0.3 eV above the cell's lowest level, and is then uncertain by about 0.1.", "definition": "A barrier is the step in energy that a carrier meets in passing from the first layer into the second, as the mean of the superlattice's two interfaces. For electrons it is the second layer's conduction edge less the first's, and for holes the first layer's valence edge less the second's.", "barriers_eV": {"HSE06": {"electrons": 0.114, "holes": 1.778}, "HSE06 with spin–orbit coupling": {"electrons": 0.114, "holes": 1.772}}, "alignment_as_calculated": "of type I, with both carriers in the first layer, though its smaller barrier is near enough to zero for the method's error to change the type", "first_layer": {"material": "Ge", "cell": "four atoms", "unstrained_a_by_Vegards_law_A": 5.65, "mean_strain_in_plane_percent": 0.02, "strain_along_growth_axis_percent": 0.04, "mean_tensile_stress_in_plane_GPa": -0.0, "mean_bond_lengths_A": {"Ge–Ge": 2.447}, "band_gap_eV": {"HSE06": 0.806, "HSE06 with spin–orbit coupling": 0.711}, "HSE06_valleys_above_conduction_edge_eV": {"L": [0.0, 0.0, -0.0, -0.0], "Γ": [0.08], "Δ": [0.24, 0.24, 0.24], "X": [0.44, 0.44, 0.44]}, "r2SCAN_splitting_of_top_two_valence_bands_eV": 0.002, "structure_before_relaxing": {"cell_A": [[3.996, 0.0, 0.0], [0.0, 5.651, 0.0], [0.0, 0.0, 3.995]], "symbols": ["Ge", "Ge", "Ge", "Ge"], "positions_A": [[0.0, 0.0, 0.999], [0.0, 1.413, 2.996], [1.998, 2.826, 2.996], [1.998, 4.238, 0.999]]}, "structure_after_relaxing": {"cell_A": [[3.996, 0.0, 0.0], [0.0, 5.651, 0.0], [0.0, 0.0, 3.997]], "symbols": ["Ge", "Ge", "Ge", "Ge"], "positions_A": [[0.0, 0.0, 0.999], [-0.0, 1.413, 2.998], [1.998, 2.826, 2.998], [1.998, 4.238, 0.999]]}}, "second_layer": {"material": "Zn0.6875Mg0.3125Se", "cell": "one special quasirandom structure of 32 atoms", "unstrained_a_by_Vegards_law_A": 5.737, "mean_strain_in_plane_percent": -1.5, "strain_along_growth_axis_percent": 1.29, "mean_tensile_stress_in_plane_GPa": -1.6, "mean_bond_lengths_A": {"Mg–Se": 2.529, "Zn–Se": 2.445}, "band_gap_eV": {"HSE06": 2.699, "HSE06 with spin–orbit coupling": 2.597}, "HSE06_valleys_above_conduction_edge_eV": {"Γ": [0.0], "X": [1.15, 1.15, 1.03], "L": [1.38, 1.38, 1.19, 1.18], "Δ": [1.29, 1.29, 1.18]}, "splitting_of_top_two_valence_bands_from_its_parents_under_this_strain_eV": 0.093, "small_cells_own_highest_level_above_the_valence_edge_eV": 0.001, "structure_before_relaxing": {"cell_A": [[7.992, 0.0, 0.0], [0.0, 11.302, 0.0], [0.0, 0.0, 8.187]], "symbols": ["Zn", "Se", "Zn", "Se", "Mg", "Se", "Zn", "Se", "Zn", "Se", "Zn", "Se", "Zn", "Se", "Mg", "Se", "Zn", "Se", "Zn", "Se", "Zn", "Se", "Zn", "Se", "Zn", "Se", "Mg", "Se", "Mg", "Se", "Mg", "Se"], "positions_A": [[0.0, 0.0, 1.023], [0.0, 1.413, 3.07], [1.998, 2.826, 3.07], [1.998, 4.238, 1.023], [0.0, 0.0, 5.117], [0.0, 1.413, 7.164], [1.998, 2.826, 7.164], [1.998, 4.238, 5.117], [0.0, 5.651, 1.023], [0.0, 7.064, 3.07], [1.998, 8.476, 3.07], [1.998, 9.889, 1.023], [0.0, 5.651, 5.117], [0.0, 7.064, 7.164], [1.998, 8.476, 7.164], [1.998, 9.889, 5.117], [3.996, 0.0, 1.023], [3.996, 1.413, 3.07], [5.994, 2.826, 3.07], [5.994, 4.238, 1.023], [3.996, 0.0, 5.117], [3.996, 1.413, 7.164], [5.994, 2.826, 7.164], [5.994, 4.238, 5.117], [3.996, 5.651, 1.023], [3.996, 7.064, 3.07], [5.994, 8.476, 3.07], [5.994, 9.889, 1.023], [3.996, 5.651, 5.117], [3.996, 7.064, 7.164], [5.994, 8.476, 7.164], [5.994, 9.889, 5.117]]}, "structure_after_relaxing": {"cell_A": [[7.992, 0.0, 0.0], [0.0, 11.302, 0.0], [0.0, 0.0, 8.218]], "symbols": ["Zn", "Se", "Zn", "Se", "Mg", "Se", "Zn", "Se", "Zn", "Se", "Zn", "Se", "Zn", "Se", "Mg", "Se", "Zn", "Se", "Zn", "Se", "Zn", "Se", "Zn", "Se", "Zn", "Se", "Mg", "Se", "Mg", "Se", "Mg", "Se"], "positions_A": [[0.02, 0.071, 1.051], [0.004, 1.476, 3.022], [2.008, 2.842, 3.06], [2.008, 4.203, 1.029], [0.001, 0.085, 5.135], [0.008, 1.455, 7.27], [2.009, 2.833, 7.218], [1.96, 4.131, 5.14], [0.015, 5.608, 1.033], [0.045, 6.981, 3.081], [1.983, 8.476, 3.052], [1.99, 9.939, 1.084], [0.021, 5.591, 5.124], [0.002, 6.939, 7.183], [1.997, 8.5, 7.193], [2.035, 9.882, 5.062], [3.978, 0.064, 1.048], [4.0, 1.438, 3.079], [5.995, 2.85, 3.059], [5.984, 4.223, 1.034], [3.97, 0.065, 5.115], [3.987, 1.406, 7.193], [5.985, 2.831, 7.222], [6.049, 4.145, 5.138], [3.981, 5.616, 1.049], [3.943, 7.033, 3.025], [5.996, 8.503, 3.051], [6.002, 10.002, 1.018], [3.995, 5.621, 5.135], [3.996, 6.984, 7.26], [5.996, 8.5, 7.195], [5.936, 9.938, 5.126]]}}, "superlattice_before_relaxing": {"cell_A": [[7.992, 0.0, 0.0], [0.0, 11.302, 0.0], [0.0, 0.0, 32.423]], "symbols": ["Ge", "Ge", "Ge", "Ge", "Ge", "Ge", "Ge", "Ge", "Ge", "Ge", "Ge", "Ge", "Ge", "Ge", "Ge", "Ge", "Ge", "Ge", "Ge", "Ge", "Ge", "Ge", "Ge", "Ge", "Ge", "Ge", "Ge", "Ge", "Ge", "Ge", "Ge", "Ge", "Ge", "Ge", "Ge", "Ge", "Ge", "Ge", "Ge", "Ge", "Ge", "Ge", "Ge", "Ge", "Ge", "Ge", "Ge", "Ge", "Ge", "Ge", "Ge", "Ge", "Ge", "Ge", "Ge", "Ge", "Ge", "Ge", "Ge", "Ge", "Ge", "Ge", "Ge", "Ge", "Zn", "Se", "Zn", "Se", "Mg", "Se", "Zn", "Se", "Zn", "Se", "Zn", "Se", "Zn", "Se", "Mg", "Se", "Zn", "Se", "Zn", "Se", "Zn", "Se", "Zn", "Se", "Zn", "Se", "Mg", "Se", "Mg", "Se", "Mg", "Se", "Zn", "Se", "Zn", "Se", "Mg", "Se", "Zn", "Se", "Zn", "Se", "Zn", "Se", "Zn", "Se", "Mg", "Se", "Zn", "Se", "Zn", "Se", "Zn", "Se", "Zn", "Se", "Zn", "Se", "Mg", "Se", "Mg", "Se", "Mg", "Se"], "positions_A": [[0.0, 0.0, 0.999], [0.0, 1.413, 2.998], [1.998, 2.826, 2.998], [1.998, 4.238, 0.999], [0.0, 0.0, 4.996], [0.0, 1.413, 6.994], [1.998, 2.826, 6.994], [1.998, 4.238, 4.996], [0.0, 0.0, 8.993], [0.0, 1.413, 10.991], [1.998, 2.826, 10.991], [1.998, 4.238, 8.993], [0.0, 0.0, 12.99], [0.0, 1.413, 14.988], [1.998, 2.826, 14.988], [1.998, 4.238, 12.99], [0.0, 5.651, 0.999], [0.0, 7.064, 2.998], [1.998, 8.477, 2.998], [1.998, 9.889, 0.999], [0.0, 5.651, 4.996], [0.0, 7.064, 6.994], [1.998, 8.477, 6.994], [1.998, 9.889, 4.996], [0.0, 5.651, 8.993], [0.0, 7.064, 10.991], [1.998, 8.477, 10.991], [1.998, 9.889, 8.993], [0.0, 5.651, 12.99], [0.0, 7.064, 14.988], [1.998, 8.477, 14.988], [1.998, 9.889, 12.99], [3.996, 0.0, 0.999], [3.996, 1.413, 2.998], [5.994, 2.826, 2.998], [5.994, 4.238, 0.999], [3.996, 0.0, 4.996], [3.996, 1.413, 6.994], [5.994, 2.826, 6.994], [5.994, 4.238, 4.996], [3.996, 0.0, 8.993], [3.996, 1.413, 10.991], [5.994, 2.826, 10.991], [5.994, 4.238, 8.993], [3.996, 0.0, 12.99], [3.996, 1.413, 14.988], [5.994, 2.826, 14.988], [5.994, 4.238, 12.99], [3.996, 5.651, 0.999], [3.996, 7.064, 2.998], [5.994, 8.477, 2.998], [5.994, 9.889, 0.999], [3.996, 5.651, 4.996], [3.996, 7.064, 6.994], [5.994, 8.477, 6.994], [5.994, 9.889, 4.996], [3.996, 5.651, 8.993], [3.996, 7.064, 10.991], [5.994, 8.477, 10.991], [5.994, 9.889, 8.993], [3.996, 5.651, 12.99], [3.996, 7.064, 14.988], [5.994, 8.477, 14.988], [5.994, 9.889, 12.99], [0.02, 0.071, 17.039], [0.004, 1.476, 19.009], [2.008, 2.842, 19.047], [2.008, 4.203, 17.016], [0.001, 0.085, 21.122], [0.008, 1.455, 23.258], [2.009, 2.833, 23.205], [1.96, 4.131, 21.127], [0.015, 5.608, 17.02], [0.045, 6.981, 19.069], [1.983, 8.476, 19.04], [1.99, 9.939, 17.071], [0.021, 5.591, 21.111], [0.002, 6.939, 23.17], [1.997, 8.5, 23.181], [2.035, 9.882, 21.049], [3.978, 0.064, 17.035], [4.0, 1.438, 19.067], [5.995, 2.85, 19.046], [5.984, 4.223, 17.022], [3.97, 0.065, 21.103], [3.987, 1.406, 23.18], [5.985, 2.831, 23.209], [6.049, 4.145, 21.125], [3.981, 5.616, 17.036], [3.943, 7.033, 19.012], [5.996, 8.503, 19.038], [6.002, 10.002, 17.005], [3.995, 5.621, 21.123], [3.996, 6.984, 23.248], [5.996, 8.5, 23.182], [5.936, 9.938, 21.114], [0.02, 0.071, 25.257], [0.004, 1.476, 27.227], [2.008, 2.842, 27.265], [2.008, 4.203, 25.234], [0.001, 0.085, 29.34], [0.008, 1.455, 31.475], [2.009, 2.833, 31.423], [1.96, 4.131, 29.345], [0.015, 5.608, 25.238], [0.045, 6.981, 27.287], [1.983, 8.476, 27.257], [1.99, 9.939, 25.289], [0.021, 5.591, 29.329], [0.002, 6.939, 31.388], [1.997, 8.5, 31.399], [2.035, 9.882, 29.267], [3.978, 0.064, 25.253], [4.0, 1.438, 27.285], [5.995, 2.85, 27.264], [5.984, 4.223, 25.239], [3.97, 0.065, 29.321], [3.987, 1.406, 31.398], [5.985, 2.831, 31.427], [6.049, 4.145, 29.343], [3.981, 5.616, 25.254], [3.943, 7.033, 27.23], [5.996, 8.503, 27.256], [6.002, 10.002, 25.223], [3.995, 5.621, 29.341], [3.996, 6.984, 31.465], [5.996, 8.5, 31.4], [5.936, 9.938, 29.331]]}, "superlattice_after_relaxing": {"cell_A": [[7.992, 0.0, 0.0], [0.0, 11.302, 0.0], [0.0, 0.0, 32.423]], "symbols": ["Ge", "Ge", "Ge", "Ge", "Ge", "Ge", "Ge", "Ge", "Ge", "Ge", "Ge", "Ge", "Ge", "Ge", "Ge", "Ge", "Ge", "Ge", "Ge", "Ge", "Ge", "Ge", "Ge", "Ge", "Ge", "Ge", "Ge", "Ge", "Ge", "Ge", "Ge", "Ge", "Ge", "Ge", "Ge", "Ge", "Ge", "Ge", "Ge", "Ge", "Ge", "Ge", "Ge", "Ge", "Ge", "Ge", "Ge", "Ge", "Ge", "Ge", "Ge", "Ge", "Ge", "Ge", "Ge", "Ge", "Ge", "Ge", "Ge", "Ge", "Ge", "Ge", "Ge", "Ge", "Zn", "Se", "Zn", "Se", "Mg", "Se", "Zn", "Se", "Zn", "Se", "Zn", "Se", "Zn", "Se", "Mg", "Se", "Zn", "Se", "Zn", "Se", "Zn", "Se", "Zn", "Se", "Zn", "Se", "Mg", "Se", "Mg", "Se", "Mg", "Se", "Zn", "Se", "Zn", "Se", "Mg", "Se", "Zn", "Se", "Zn", "Se", "Zn", "Se", "Zn", "Se", "Mg", "Se", "Zn", "Se", "Zn", "Se", "Zn", "Se", "Zn", "Se", "Zn", "Se", "Mg", "Se", "Mg", "Se", "Mg", "Se"], "positions_A": [[0.001, 0.064, 1.183], [0.001, 1.618, 3.054], [1.999, 3.015, 3.049], [2.008, 4.269, 0.957], [-0.001, 0.162, 5.022], [-0.001, 1.586, 7.008], [1.997, 3.0, 7.026], [1.999, 4.424, 5.037], [-0.001, 0.177, 9.004], [-0.002, 1.585, 10.996], [1.996, 2.995, 11.028], [1.997, 4.407, 9.027], [-0.004, 0.19, 12.993], [0.006, 1.484, 15.055], [1.997, 2.879, 14.901], [1.997, 4.439, 13.014], [-0.001, 5.648, 1.111], [-0.001, 7.257, 2.986], [1.996, 8.678, 3.008], [1.987, 9.979, 0.94], [-0.001, 5.832, 4.995], [-0.002, 7.238, 7.006], [1.996, 8.65, 7.036], [1.995, 10.048, 5.032], [-0.002, 5.819, 9.004], [-0.004, 7.231, 11.003], [1.995, 8.645, 11.03], [1.994, 10.064, 9.031], [-0.005, 5.843, 13.016], [-0.004, 7.124, 15.098], [1.994, 8.52, 14.919], [1.994, 10.08, 13.023], [3.997, 0.05, 1.126], [3.995, 1.609, 3.016], [5.993, 3.014, 3.045], [5.983, 4.266, 0.95], [3.995, 0.159, 5.0], [3.993, 1.583, 6.999], [5.991, 2.999, 7.026], [5.991, 4.423, 5.035], [3.993, 0.175, 9.004], [3.993, 1.581, 11.006], [5.991, 2.995, 11.032], [5.99, 4.407, 9.029], [3.994, 0.188, 13.013], [3.984, 1.481, 15.085], [5.99, 2.869, 14.926], [5.99, 4.428, 13.028], [3.997, 5.659, 1.17], [3.996, 7.268, 3.019], [5.995, 8.679, 3.018], [6.006, 9.978, 0.956], [3.995, 5.835, 5.013], [3.994, 7.242, 7.014], [5.993, 8.65, 7.035], [5.995, 10.05, 5.036], [3.993, 5.821, 9.003], [3.995, 7.235, 10.994], [5.992, 8.647, 11.014], [5.993, 10.068, 9.024], [3.996, 5.845, 12.996], [3.995, 7.129, 15.067], [5.993, 8.522, 14.89], [5.993, 10.078, 13.002], [0.022, 0.001, 16.917], [0.001, 1.293, 18.996], [2.002, 2.663, 19.027], [2.0, 4.148, 17.042], [0.01, -0.078, 21.112], [0.008, 1.291, 23.239], [2.007, 2.669, 23.18], [1.958, 3.962, 21.105], [0.012, 5.639, 16.986], [0.044, 6.835, 19.142], [1.989, 8.297, 19.033], [1.993, 9.794, 17.058], [0.02, 5.42, 21.141], [0.004, 6.78, 23.176], [1.998, 8.326, 23.147], [2.041, 9.728, 21.028], [3.972, 0.008, 16.971], [4.0, 1.268, 19.09], [5.998, 2.671, 19.034], [5.99, 4.164, 17.058], [3.978, -0.096, 21.116], [3.99, 1.249, 23.177], [5.988, 2.669, 23.183], [6.047, 3.981, 21.106], [3.983, 5.634, 16.931], [3.947, 6.869, 19.047], [5.994, 8.325, 19.021], [5.995, 9.857, 16.973], [3.992, 5.442, 21.127], [4.001, 6.824, 23.23], [6.003, 8.33, 23.152], [5.946, 9.778, 21.083], [0.017, -0.102, 25.228], [0.005, 1.29, 27.209], [2.007, 2.66, 27.212], [2.012, 4.041, 25.203], [0.012, -0.074, 29.342], [0.001, 1.356, 31.478], [2.015, 2.802, 31.483], [1.96, 3.935, 29.287], [0.017, 5.443, 25.225], [0.05, 6.821, 27.266], [1.99, 8.312, 27.192], [1.992, 9.772, 25.235], [0.023, 5.376, 29.263], [0.004, 6.8, 31.302], [1.989, 8.391, 31.338], [2.036, 9.722, 29.19], [3.981, -0.106, 25.228], [4.001, 1.26, 27.262], [5.998, 2.666, 27.208], [5.987, 4.06, 25.206], [3.976, -0.112, 29.306], [3.992, 1.303, 31.36], [5.977, 2.807, 31.465], [6.046, 3.962, 29.272], [3.987, 5.455, 25.231], [3.948, 6.867, 27.216], [6.0, 8.331, 27.206], [6.002, 9.828, 25.183], [3.989, 5.411, 29.292], [3.997, 6.85, 31.41], [6.008, 8.387, 31.367], [5.951, 9.777, 29.269]]}, "run_times": ["r²SCAN+rVV10 relaxation of a strained layer in VASP, 2 runs (4 to 32 atoms): 121 to 2,744 s each on 16 vCPUs (AMD EPYC).", "r²SCAN and HSE06 levels of a strained layer in VASP, 2 runs (4 to 32 atoms): 413 to 1,960 s each on 16 vCPUs (AMD EPYC, Intel Xeon).", "r²SCAN levels of a strained layer, without and with spin–orbit coupling, in VASP, 2 runs (4 to 32 atoms): 45 to 655 s each on 16 vCPUs (AMD EPYC, Intel Xeon).", "r²SCAN relaxation of the superlattice in VASP (128 atoms): 2,629 s on 60 vCPUs (AMD EPYC)."]}